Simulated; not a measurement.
{"formula": "Cu2CdSiTe2S2", "space_group": "C2", "property": "Raman spectrum", "method": {"name": "harmonic modes at Γ, from force constants, Born charges and Raman tensors by perturbation theory in r²SCAN, with Placzek's formula for a powder's areas at 532 nm and 300 K, off resonance", "program": "The DFT code, with our own scripts for the modes, their symmetries and their areas", "known_error": "In our tests on 40 insulators, half of 110 measured Raman lines were met within 1.4%, and nine in ten within 7%; the line of largest area was the one that is measured strongest in 8 of 10 crystals (whose spectra we took from memory), and no efficiency was set against a measured one."}, "notes": ["Strongest means of largest area. Widths aren't calculated, and a narrow line may stand taller.", "Only a few kinds of bond are examined in naming a mode's motion, so it may also stretch others.", "Copper's filled 3d levels lie too high in r²SCAN, which often makes the gap far too narrow, so the electrons' response may be several times too large.", "Stability away from Γ wasn't calculated.", "The values leave out spin–orbit coupling.", "The remaining notes are on the crystal's structure and ground state.", "r²SCAN puts Cu's and Ag's filled d levels too high, so such a compound's gap is typically 0.6 to 1.1 eV too narrow, and can close."], "caution": "Some of these results are doubtful; see the notes after them.", "values": {"lines_allowed_by_symmetry": 21, "strongest_line_cm-1": 278, "strongest_line_percent_of_area": 27, "strongest_line_efficiency_1e-9_per_cm_per_sr": 5300, "total_efficiency_1e-9_per_cm_per_sr": 19000, "lines": [{"frequency_cm-1": 53, "symmetry": "A", "area_percent_of_strongest": 4, "kinetic_energy_and_motion": "Cd 36%, Te 33%, Cu 26%"}, {"frequency_cm-1": 54, "symmetry": "B", "area_percent_of_strongest": 10, "kinetic_energy_and_motion": "Cd 38%, Te 28%, Cu 27%"}, {"frequency_cm-1": 74, "symmetry": "A", "area_percent_of_strongest": 4, "kinetic_energy_and_motion": "Cu 81%"}, {"frequency_cm-1": 77, "symmetry": "B", "area_percent_of_strongest": 5, "kinetic_energy_and_motion": "Cd 65%, Te 20%"}, {"frequency_cm-1": 98, "symmetry": "A", "area_percent_of_strongest": 7, "kinetic_energy_and_motion": "Cu 63%, Te 29%"}, {"frequency_cm-1": 101, "symmetry": "B", "area_percent_of_strongest": 9, "kinetic_energy_and_motion": "Cu 63%, Te 16%"}, {"frequency_cm-1": 125, "symmetry": "B", "area_percent_of_strongest": "<1", "kinetic_energy_and_motion": "Cu 76%, Te 19%"}, {"frequency_cm-1": 140, "symmetry": "A", "area_percent_of_strongest": 3, "kinetic_energy_and_motion": "Te 35%, Cd 31%, Cu 31%"}, {"frequency_cm-1": 145, "symmetry": "B", "area_percent_of_strongest": 8, "kinetic_energy_and_motion": "Te 40%, Cd 34%, Cu 23%"}, {"frequency_cm-1": 150, "symmetry": "A", "area_percent_of_strongest": 23, "kinetic_energy_and_motion": "Te 67%, Cu 27%"}, {"frequency_cm-1": 155, "symmetry": "B", "area_percent_of_strongest": 28, "kinetic_energy_and_motion": "Te 61%, Cu 30%"}, {"frequency_cm-1": 156, "symmetry": "A", "area_percent_of_strongest": 9, "kinetic_energy_and_motion": "Te 61%, Cu 33%"}, {"frequency_cm-1": 197, "symmetry": "B", "area_percent_of_strongest": 3, "kinetic_energy_and_motion": "S 39%, Cu 23%, Si 19%; stretches Cu–S"}, {"frequency_cm-1": 242, "symmetry": "A", "area_percent_of_strongest": 64, "kinetic_energy_and_motion": "S 58%, Si 21%, Te 16%"}, {"frequency_cm-1": 250, "symmetry": "B", "area_percent_of_strongest": 27, "kinetic_energy_and_motion": "S 87%; stretches Cu–S"}, {"frequency_cm-1": 263, "symmetry": "B", "area_percent_of_strongest": 7, "kinetic_energy_and_motion": "S 82%"}, {"frequency_cm-1": 267, "symmetry": "A", "area_percent_of_strongest": 46, "kinetic_energy_and_motion": "S 90%; stretches Cu–S"}, {"frequency_cm-1": 278, "symmetry": "A", "area_percent_of_strongest": 100, "kinetic_energy_and_motion": "S 81%; stretches Cu–S"}, {"frequency_cm-1": 360, "symmetry": "B", "area_percent_of_strongest": 1, "kinetic_energy_and_motion": "Si 86%"}, {"frequency_cm-1": 413, "symmetry": "A", "area_percent_of_strongest": 5, "kinetic_energy_and_motion": "Si 56%, S 43%; stretches Si–S"}, {"frequency_cm-1": 464, "symmetry": "B", "area_percent_of_strongest": 1, "kinetic_energy_and_motion": "Si 62%, S 38%; stretches Si–S"}], "optical_modes_by_where_symmetry_allows_them": {"Raman and infrared": "10A + 11B"}, "mean_electronic_permittivity": 8.74}, "structure": {"cell": {"a": 12.281, "b": 5.805, "c": 5.792, "beta": 115.89}, "sites": [["Cu", "4c", 0.25, 0, 0.3014], ["Cd", "2a", 0, 0.4802, 0], ["Si", "2b", 0, 0.0436, 0.5], ["Te", "4c", 0.1387, 0.7884, 0.8628], ["S", "4c", 0.126, 0.2372, 0.4034]], "relaxed_in": "r²SCAN", "starting_structure": "a calculated one from the Open Quantum Materials Database"}, "ground_state": {"method": "r²SCAN", "program": "dft", "energy_above_hull_meV_per_atom": 58, "magnetic_order": "none"}, "notes_on_the_results": {"notes": ["In the vibration at 278 cm⁻¹, with the largest move of an atom taken as 0.1 Å, the first-order changes of length include +0.02 Å for Si–S (2.17 Å long), −0.12 to +0.04 Å for Cu–S (2.30 to 2.31 Å long), +0.04 Å for Si–Te (2.53 Å long) and +0.02 Å for Cd–S (2.59 Å long).", "With a least direct gap of only 0.98 eV in r²SCAN, the Raman strengths are rough, and in our test a gap of 1.2 eV gave ZnO the wrong strongest line. They grow fast as a gap narrows, so any error in the gap shows in them, and a laser of 2.33 eV that is near the real gap, or above it, gives other strengths, by resonance.", "Polar modes are given at their transverse frequencies, with only the Raman area that is scattered within about 15 cm⁻¹ of those. Their longitudinal and oblique waves scatter at other frequencies, up to 483 cm⁻¹, and are left out of the lines, the total and the shares."]}, "run_times": {"this_property": ["r²SCAN DFPT Γ-point phonons, permittivity and Born charges with their ground state (8 atoms, 135 k-points, 476-point k-mesh for the density and further k-points of its own for the field's response): 2.2 min on 16 vCPUs (AMD EPYC).", "r²SCAN DFPT Raman tensors and χ⁽²⁾ with their ground state (8 atoms, 4×4×4 k-mesh, 9×9×9 k-mesh for the density and further k-points of its own for the field's response): 11 min on 16 vCPUs (AMD EPYC).", "Together these used 3.5 vCPU-hours."]}}